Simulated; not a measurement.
{"formula": "AuAlBi", "space_group": "P4/nmm", "property": "plasma frequency and Fermi velocity", "method": {"name": "r²SCAN", "program": "The DFT code and BoltzTraP2 26.3.1", "known_error": "In our tests on 28 metals, its plasma frequencies missed the measured ones by 13% in the median and were mostly too high, most of all in the magnets Fe and FeSn, at 1.7 and 2.6 times the measured."}, "notes": ["BoltzTraP2 interpolated the bands from 2448 irreducible k-points. The sums over the Fermi surface are at 300 K, without spin–orbit coupling. The plasma frequency is Drude's, unscreened. All electrons are taken to have one mean free path λ, which isn't calculated. Correlations that make electrons heavier are left out."], "values": {"plasma_frequency_eV": 6.99, "rms_fermi_velocity_1e5_m_per_s": 10.9, "resistivity_times_mean_free_path_1e-16_ohm_m2": 11.4, "lowest_plasma_frequency_eV": 6.25, "highest_plasma_frequency_eV": 7.34, "resistivity_times_mean_free_path_along_best_axis_1e-16_ohm_m2": 10.7, "resistivity_times_mean_free_path_along_worst_axis_1e-16_ohm_m2": 13.0}, "structure": {"origin_choice": 2, "cell": {"a": 4.239, "c": 7.341}, "sites": [["Au", "2c", 0.25, 0.25, 0.2034], ["Al", "2a", 0.75, 0.25, 0], ["Bi", "2c", 0.25, 0.25, 0.6174]], "relaxed_in": "r²SCAN", "starting_structure": "a calculated one from the Alexandria database"}, "ground_state": {"method": "r²SCAN", "program": "dft", "energy_above_hull_meV_per_atom": 126, "magnetic_order": "none"}, "notes_on_the_results": {"notes": ["The plasma frequency is 7.34 eV in the ab plane and 6.25 along c, with a root mean square of 6.99. On their own k-mesh, these sums have 0.35 states per eV and atom at the Fermi level.", "The resistivity times λ is 10.7 × 10⁻¹⁶ Ω m² in the ab plane and 13.0 along c, with a harmonic mean of 11.4."]}, "run_times": {"this_property": ["r²SCAN single point with band energies, 2 runs (6 atoms, 384 k-points): 13 s (bands at 72 k-points) and 16 s (bands at 147 k-points) on 4 vCPUs (AMD EPYC).", "r²SCAN single point with band energies, 8 runs (6 atoms, 384 k-points): from 7 s (bands at 320 k-points) to 14 s (bands at 1,224 k-points) on 16 vCPUs, summing to 77 s.", "BoltzTraP2, band interpolation and Boltzmann transport, 5 runs (6 atoms, 6 bands): from 14 s (72 irreducible k-points) to 47 s (2,448 irreducible k-points) on 4 vCPUs (Intel Xeon), summing to 1.8 min.", "Together these used 30 vCPU-minutes."]}}